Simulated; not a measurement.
{"formula": "Ba3SrZn2W2O12", "space_group": "R3m", "property": "phonon spectrum", "method": {"name": "harmonic phonons by finite displacements in r²SCAN", "program": "The DFT code for the forces and phonopy 4.13 for the interpolation, with our own scripts for the force constants and sums", "known_error": "In our tests of r²SCAN on insulators without moments, the highest optical frequency at Γ, without any longitudinal shift, was typically 1.3% from the measured one (91 crystals) and the entropy at 298 K 1.2% (62), with nine in ten within about 6 and 4%, but one soft polar mode was 30% too low."}, "notes": ["The force constants are from frozen waves at 4 distinct wavevectors, on a superlattice that is at least 11 Å across.", "The LO–TO splitting is from Born charges and ε∞ found by perturbation theory with r²SCAN.", "The sums over the modes are given whether or not the crystal survives to each temperature, and leave out anharmonicity and thermal expansion.", "An instability between the calculated wavevectors could be missed, as could a weak one to a uniform strain.", "The Debye temperature is that of a Debye spectrum with the same mean frequency, and can lie far from the usual one, which rests on the sound waves.", "The dispersion's lines are in the reciprocal axes of the conventional cell, and run from Γ up to the wave that doubles the primitive cell. A point with * is interpolated, which is least sure for the lowest branches, and can make a real mode imaginary. At ζ = 0 the longitudinal modes have their shift for that direction.", "Wavevectors q are in the reciprocal axes of the conventional cell.", "The values leave out spin–orbit coupling.", "The remaining notes are on the crystal's structure and ground state.", "In a wide-gap oxide of Ti, V, Nb, Ta, Mo or W, the gap in r²SCAN is typically 0 to 15% below the measured edge of absorption, by our tests."], "structure": {"cell": {"a": 5.716, "c": 27.984}, "sites": [["Ba", "3a", 0, 0, 0], ["Ba", "3a", 0, 0, 0.2499], ["Ba", "3a", 0, 0, 0.4997], ["Sr", "3a", 0, 0, 0.7498], ["Zn", "3a", 0, 0, 0.1246], ["Zn", "3a", 0, 0, 0.6251], ["W", "3a", 0, 0, 0.3756], ["W", "3a", 0, 0, 0.8739], ["O", "9b", 0.1576, 0.8424, 0.8339], ["O", "9b", 0.1599, 0.8401, 0.3362], ["O", "9b", 0.1745, 0.8255, 0.0816], ["O", "9b", 0.1748, 0.8252, 0.5806]], "relaxed_in": "r²SCAN", "starting_structure": "a calculated one from the Materials Project"}, "values": {"has_imaginary_modes": false, "highest_frequency_cm-1": 828, "optical_frequencies_at_gamma_cm-1": [33, 70, 70, 76, 76, 86, 90, 90, 107, 110, 110, 115, 129, 129, 132, 138, 138, 155, 155, 159, 166, 166, 169, 170, 191, 191, 200, 226, 250, 250, 253, 279, 279, 295, 295, 295, 333, 333, 411, 411, 427, 432, 432, 432, 462, 496, 496, 549, 549, 583, 583, 587, 617, 617, 747, 808, 828], "frequencies_at_zone_boundary_cm-1": {"q = (0, 0, 3/2)": [44, 44, 47, 47, 50, 88, 88, 95, 98, 101, 105, 112, 112, 116, 116, 128, 131, 132, 132, 137, 137, 147, 147, 159, 168, 168, 175, 175, 217, 221, 238, 247, 269, 269, 271, 271, 301, 301, 314, 314, 422, 423, 423, 425, 425, 428, 451, 453, 512, 512, 529, 529, 593, 593, 614, 614, 725, 733, 816, 824], "q = (0, 1/2, 1)": [64, 70, 75, 79, 86, 88, 90, 96, 97, 97, 108, 108, 116, 117, 124, 132, 134, 147, 151, 160, 160, 166, 171, 175, 177, 190, 193, 200, 221, 224, 235, 264, 265, 278, 280, 290, 331, 332, 356, 357, 394, 394, 410, 412, 426, 432, 461, 466, 496, 498, 555, 572, 574, 588, 614, 616, 716, 751, 801, 809], "q = (1/2, 0, 1/2)": [69, 75, 78, 80, 82, 86, 93, 96, 100, 100, 110, 114, 116, 124, 131, 135, 142, 152, 153, 155, 161, 162, 166, 172, 182, 183, 185, 208, 212, 216, 246, 253, 282, 283, 292, 295, 340, 342, 343, 345, 392, 397, 402, 408, 433, 440, 456, 458, 510, 527, 544, 546, 591, 593, 607, 612, 723, 743, 803, 807]}, "dispersion_cm-1": {"(ζ, 0, 0)": {"ζ = 0": [0, 0, 0, 33, 70, 70, 76, 79, 86, 90, 93, 107, 110, 115, 115, 129, 132, 132, 138, 139, 155, 159, 160, 166, 169, 170, 191, 191, 200, 222, 226, 250, 250, 253, 279, 279, 295, 295, 332, 333, 410, 411, 426, 427, 432, 432, 441, 462, 496, 496, 549, 549, 583, 587, 611, 617, 718, 747, 808, 828], "ζ = 3/4*": [58, 60, 61, 77, 78, 86, 92, 94, 100, 103, 107, 109, 116, 122, 123, 129, 130, 136, 148, 151, 154, 159, 166, 169, 180, 182, 183, 190, 192, 199, 246, 262, 264, 269, 280, 301, 312, 319, 322, 336, 395, 415, 418, 419, 431, 440, 451, 454, 494, 541, 552, 559, 573, 577, 592, 619, 726, 736, 809, 820], "ζ = 3/2": [64, 70, 75, 79, 86, 88, 90, 96, 97, 97, 108, 108, 116, 117, 124, 132, 134, 147, 151, 160, 160, 166, 171, 175, 177, 190, 193, 200, 221, 224, 235, 264, 265, 278, 280, 290, 331, 332, 356, 357, 394, 394, 410, 412, 426, 432, 461, 466, 496, 498, 555, 572, 574, 588, 614, 616, 716, 751, 801, 809]}, "(ζ, ζ, 0)": {"ζ = 0": [0, 0, 0, 33, 70, 70, 76, 79, 86, 90, 93, 107, 110, 115, 115, 129, 132, 132, 138, 139, 155, 159, 160, 166, 169, 170, 191, 191, 200, 222, 226, 250, 250, 253, 279, 279, 295, 295, 332, 333, 410, 411, 426, 427, 432, 432, 441, 462, 496, 496, 549, 549, 583, 587, 611, 617, 718, 747, 808, 828], "ζ = 1/3*": [74, 77, 77, 83, 87, 88, 94, 95, 98, 100, 111, 113, 123, 126, 128, 129, 139, 148, 154, 163, 168, 175, 177, 179, 181, 182, 192, 196, 209, 225, 250, 257, 285, 288, 296, 300, 333, 338, 351, 362, 376, 383, 402, 406, 437, 445, 456, 458, 499, 513, 551, 560, 587, 591, 597, 620, 724, 749, 800, 804], "ζ = 1/2": [64, 70, 75, 79, 86, 88, 90, 96, 97, 97, 108, 108, 116, 117, 124, 132, 134, 147, 151, 160, 160, 166, 171, 175, 177, 190, 193, 200, 221, 224, 235, 264, 265, 278, 280, 290, 331, 332, 356, 357, 394, 394, 410, 412, 426, 432, 461, 466, 496, 498, 555, 572, 574, 588, 614, 616, 716, 751, 801, 809]}, "(0, 0, ζ)": {"ζ = 0": [0, 0, 0, 33, 70, 70, 76, 76, 89, 90, 90, 108, 110, 110, 119, 129, 129, 137, 138, 138, 155, 155, 166, 166, 168, 170, 191, 191, 200, 222, 226, 250, 250, 253, 279, 279, 295, 295, 333, 333, 411, 411, 422, 430, 432, 432, 440, 462, 496, 496, 549, 549, 583, 583, 617, 617, 715, 747, 809, 828], "ζ = 3/4*": [24, 24, 42, 52, 62, 62, 84, 84, 92, 100, 100, 110, 111, 111, 114, 129, 129, 134, 138, 138, 148, 154, 154, 164, 166, 166, 184, 184, 210, 222, 231, 251, 257, 257, 277, 277, 297, 297, 324, 324, 416, 416, 422, 429, 430, 430, 444, 459, 502, 502, 540, 540, 589, 589, 616, 616, 719, 742, 812, 826], "ζ = 3/2": [44, 44, 47, 47, 50, 88, 88, 95, 98, 101, 105, 112, 112, 116, 116, 128, 131, 132, 132, 137, 137, 147, 147, 159, 168, 168, 175, 175, 217, 221, 238, 247, 269, 269, 271, 271, 301, 301, 314, 314, 422, 423, 423, 425, 425, 428, 451, 453, 512, 512, 529, 529, 593, 593, 614, 614, 725, 733, 816, 824]}}, "density_of_states": {"bin_width_cm-1": 50, "percent_of_modes": [1, 14, 17, 15, 5, 8, 6, 3, 8, 4, 4, 5, 3, 0, 3, 0, 3]}, "mean_frequency_cm-1": 298, "mean_frequency_by_element_cm-1": {"Ba": 113, "Sr": 97, "Zn": 163, "W": 195, "O": 401}, "debye_temperature_of_the_mean_frequency_K": 572, "widest_gap_cm-1": 95, "branch_groups": [{"branches": 40, "range_cm-1": [0, 368], "kinetic_energy_percent": {"O": 42, "Ba": 22, "Zn": 15, "W": 14}}, {"branches": 8, "range_cm-1": [375, 466], "kinetic_energy_percent": {"O": 96}}, {"branches": 8, "range_cm-1": [494, 620], "kinetic_energy_percent": {"O": 97}}, {"branches": 2, "range_cm-1": [715, 751], "kinetic_energy_percent": {"O": 95}}, {"branches": 2, "range_cm-1": [799, 828], "kinetic_energy_percent": {"O": 100}}], "zero_point_energy_meV_per_atom": 55.5, "vibrational_free_energy_meV_per_atom": {"50 K": 55, "100 K": 53, "200 K": 40, "298 K": 18, "600 K": -86, "1000 K": -280}, "vibrational_entropy_J_per_K_mol_atoms": {"50 K": 2.2, "100 K": 7.6, "200 K": 17.2, "298 K": 24.8, "600 K": 40.3, "1000 K": 52.5}, "isochoric_heat_capacity_J_per_K_mol_atoms": {"50 K": 4.9, "100 K": 10.7, "200 K": 17.2, "298 K": 20.3, "600 K": 23.5, "1000 K": 24.4}, "isochoric_specific_heat_at_298_K_J_per_g_K": 0.342, "mean_on_site_force_constant_N_per_m": {"Ba": 120, "Sr": 64, "Zn": 114, "W": 612, "O": 188}, "rms_displacement_along_one_axis_at_298_K_Å": {"Ba": 0.077, "Sr": 0.11, "Zn": 0.078, "W": 0.058, "O": 0.096}, "rms_displacement_along_one_axis_at_0_K_Å": {"Ba": 0.035, "Sr": 0.048, "Zn": 0.042, "W": 0.026, "O": 0.06}, "rms_displacement_by_axis_at_298_K_Å": {"Ba": {"c": 0.077, "perpendicular to c": 0.077}, "Sr": {"c": 0.106, "perpendicular to c": 0.113}, "Zn": {"c": 0.078, "perpendicular to c": 0.078}, "W": {"c": 0.058, "perpendicular to c": 0.058}, "O": {"c": 0.093, "perpendicular to c": 0.098}}}, "ground_state": {"method": "r²SCAN", "program": "dft", "energy_above_hull_meV_per_atom": 6, "magnetic_order": "none"}, "notes_on_the_results": {"notes": ["The optical frequencies at Γ are without the shift of the longitudinal modes, which takes none above the highest.", "The zone's boundary is listed only where a wave doubles the cell. The softest mode there has 47% of its kinetic energy on Ba, 29% on W and 15% on O, and moves the atoms mostly perpendicular to c."]}, "run_times": {"this_property": ["r²SCAN single point (20 atoms, 128 k-points): 27 s on 4 vCPUs (AMD EPYC).", "r²SCAN single point, 120 runs: from 12 s (20 atoms, 128 k-points) to 59 s (40 atoms, 64 k-points) on 16 vCPUs, summing to 67 min.", "r²SCAN DFPT permittivity and Born charges with their ground state (20 atoms, 32 k-points, further k-points of its own for the field's response): 35 s on 4 vCPUs (AMD EPYC 9R45).", "phonopy, phonon spectrum and thermal properties from given force constants (20 atoms): 4 s on 4 vCPUs (AMD EPYC).", "phonopy, phonon density of states from given force constants (20 atoms): 3 s on 4 vCPUs (AMD EPYC).", "phonopy, phonon dispersion from given force constants (20 atoms): 2 s on 4 vCPUs (AMD EPYC).", "Together these used 18 vCPU-hours."]}}